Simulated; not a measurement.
{"formula": "Hf2Pt3Au", "space_group": "P4mm", "property": "relaxed structure and formation energy", "method": {"name": "r²SCAN", "program": "our DFT code", "known_error": "On alloys and other crystals with few anions or none in our tests, it missed measured formation enthalpies by 0.05 eV per atom and volumes by 1.5% on average. Its competing phases and elements may have used any of our builds. Put on one zero, their energies agreed within 0.13 meV per atom in nine of ten, but about one magnetic run in fifty ended in another state."}, "notes": ["A learned potential took the relaxation's first steps, and DFT finished it. No distortion of lower symmetry was looked for, except any that an order of spins or orbitals brings, so the crystal may be unstable against one.", "The values with spin–orbit coupling rest on a further run, with no atom moved. All the others leave it out. In our tests on six compounds, our DFT code and VASP differed by 0.01 eV per atom on average in the coupling's effect on the formation energy.", "The hull is built from a list of measured and predicted phases of these elements, in the same method. Most of those were relaxed by a learned potential and then loosely by DFT, which in a few left the potential's cell as it was.", "In our tests the cohesive energies of 22 transition metals missed by 0.4 eV per atom on average, and a compound carries its elements' errors in proportion.", "The states at the Fermi level are averaged over about 0.1 eV.", "A label such as Hf1 counts that element's sites, in the structure's order.", "The formation energy is relative to hcp Hf, fcc Pt and fcc Au.", "Our list of phases has no other structure of this formula, so none was compared."], "structure": {"cell": {"a": 3.477, "c": 8.649}, "sites": [["Hf", "1a", 0, 0, 0], ["Hf", "1b", 0.5, 0.5, 0.4846], ["Pt", "1a", 0, 0, 0.328], ["Pt", "1a", 0, 0, 0.6499], ["Pt", "1b", 0.5, 0.5, 0.1461], ["Au", "1b", 0.5, 0.5, 0.8225]], "relaxed_in": "r²SCAN", "before_relaxation": {"source": "a calculated one from the Open Quantum Materials Database", "space_group": "P4mm", "cell": {"a": 3.489, "c": 8.701}, "sites": [["Hf", "1a", 0, 0, 0], ["Hf", "1b", 0.5, 0.5, 0.4831], ["Pt", "1a", 0, 0, 0.3275], ["Pt", "1a", 0, 0, 0.6489], ["Pt", "1b", 0.5, 0.5, 0.1457], ["Au", "1b", 0.5, 0.5, 0.8223]]}}, "values": {"formation_energy_eV_per_atom": -1.068, "energy_above_hull_meV_per_atom": 10, "cohesive_energy_eV_per_atom": 6.6, "band_gap_eV": 0.0, "states_at_fermi_level_per_eV_per_atom": 0.27, "unenhanced_sommerfeld_coefficient_mJ_per_K2_per_mol_of_atoms": 0.63, "density_g_per_cm3": 18.09, "volume_Å3_per_atom": 17.42, "magnetic_order": "none", "formation_energy_with_spin_orbit_eV_per_atom": -1.049, "band_gap_with_spin_orbit_eV": 0.0, "states_at_fermi_level_with_spin_orbit_per_eV_per_atom": 0.28, "dimensions_of_bonding": 3, "is_polar": true, "nearest_neighbours_Å": {"Hf–Pt": 2.76, "Pt–Pt": 2.78, "Pt–Au": 2.8}, "neighbours": {"Hf1": "6 Pt (4 at 2.76, 1 at 2.84 and 1 at 3.03 Å), 4 Au at 2.90 Å and 4 Hf at 3.48 Å", "Hf2": "9 Pt (4 at 2.81, 4 at 2.84 and 1 at 2.93 Å), 1 Au at 2.92 Å and 4 Hf at 3.48 Å", "Pt1": "5 Pt (1 at 2.78 and 4 at 2.92 Å) and 5 Hf (4 at 2.81 and 1 at 2.84 Å)", "Pt2": "1 Pt at 2.78 Å, 5 Hf (4 at 2.84 and 1 at 3.03 Å) and 4 Au at 2.88 Å", "Pt3": "5 Hf (4 at 2.76 and 1 at 2.93 Å), 1 Au at 2.80 Å and 4 Pt at 2.92 Å", "Au": "5 Pt (1 at 2.80 and 4 at 2.88 Å) and 5 Hf (4 at 2.90 and 1 at 2.92 Å)"}, "shortest_distances_of_other_pairs_Å": {"Au–Au": 3.48}, "lowest_mixture_of_other_formulas": [{"formula": "HfPtAu", "space_group": "P4/nmm", "share_of_atoms": 0.5, "formation_energy_eV_per_atom": -0.979, "structure_is_from": "OQMD"}, {"formula": "Hf7Pt10", "space_group": "Cmce", "share_of_atoms": 0.258, "formation_energy_eV_per_atom": -1.201, "structure_is_by_analogy": true}, {"formula": "HfPt3", "space_group": "P6_3/mmc", "share_of_atoms": 0.242, "formation_energy_eV_per_atom": -1.15, "structure_is_from": "the Materials Project"}], "energy_above_that_mixture_meV_per_atom": 10}, "notes_on_the_results": {"notes": ["The relaxed crystal is itself among the listed phases, one from OQMD.", "No lower state came from starting with parallel spins."]}, "run_times": {"relaxation_and_ground_state": ["The learned potential PET-MAD, first guess at the structure, which DFT may not use (6 atoms): 12 s on 4 vCPUs (AMD EPYC).", "Our DFT code, r²SCAN single point, 5 runs (6 atoms): from 12 s (100 k-points, spin-polarised) to 26 s (784 k-points) on 4 vCPUs (AMD EPYC), summing to 90 s.", "Our DFT code, r²SCAN relaxation (6 atoms, 384 k-points, 5 steps): 22 s on 4 vCPUs (AMD EPYC).", "Our DFT code, r²SCAN single point with band energies (6 atoms, 384 k-points, bands at 205 k-points): 29 s on 4 vCPUs (AMD EPYC).", "Our DFT code, r²SCAN single point with density of states (6 atoms, 216 k-points, 1,728-point k-mesh for the density of states): 32 s on 4 vCPUs (AMD EPYC).", "Our DFT code, r²SCAN+SOC single point with density of states (6 atoms, 216 k-points, 1,728-point k-mesh for the density of states): 26 s on 16 vCPUs (AMD EPYC).", "Together these used 19 vCPU-minutes."]}}